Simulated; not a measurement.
{"material": "amorphous In₄₀Al₂₆Sn₂₁Zn₁₃ oxide", "family": "amorphous oxide semiconductors", "design": {"base": "In", "second": "Zn", "second_percent": 13, "third": "Al", "third_percent": 26, "fourth": "Sn", "fourth_percent": 21}, "nominal_atomic_percent": {"Al": 10.24, "In": 15.75, "O": 60.63, "Sn": 8.27, "Zn": 5.12}, "method": "One cell of this glass, which learned potentials quenched from the melt and DFT then relaxed. One cell's values scatter about the glass's. Springs kept the hot anions from pairing. So fast a quench leaves more disorder than a real glass has, and the composition may really crystallise or unmix. VASP then calculated the cells in r²SCAN+rVV10 at one k-point, without spin. A cell counts as relaxed if no force is over 0.15 eV/Å. A learned potential proposes how the ions follow a strain or a field, and directions in which it slides are pinned. That can leave one cell's modulus a fifth too high. The moduli are Voigt's averages, an upper bound. Neighbours are counted within 1.32 times the cation's usual distance to its three nearest anions, and their means are over the cations. The mean bond length averages each kind of bond's median. The formation energy is from the elements' crystals and molecules, whose runs had their own cutoff and k-meshes, with no correction. The electrons' responses are plain r²SCAN's. ε∞ is from our DFT code, by perturbation theory on a 3×3×3 mesh, with the cells as VASP had relaxed them. The ions' part of κ is VASP's, with Born charges from a finite field at one k-point. The spectrum is VASP's, of independent electrons on a 3×3×3 mesh, with the empty bands raised by HSE06's shift. Tauc's line is fitted where α is 30,000 to 200,000 per cm, and no gap is given where it ends well below the cells' lowest transitions. The index is at 633 nm, from our DFT code's ε∞, with that spectrum's dispersion.", "check_against_measurements": {"summary": "Against measurements on dense films and bulk glasses of oxides and oxynitrides, this method's mean error, and its root-mean-square error in a change, were: density 1% low and 5% (45 cases); Young's modulus 18% low and 21% (29 cases); index 1% high and 3% (34 cases); dielectric constant κ 3% low and 37% (76 cases); Tauc gap 13% low and 23% (31 cases, and 1 with no value). Over amorphous materials of all sorts, they were 1% high and 2% for 50 bond lengths, and 1% high and 13% for 53 coordination numbers. No formation energy or thermal conductivity was compared. Those cases had ε∞ from VASP's finite field at one k-point, so the index and κ with our DFT code's ε∞ haven't been compared with measurements.", "properties": {"density": {"bar": "met", "least_change_taken_as_resolved": "12%"}, "Young's modulus": {"bar": "missed, with an error in a change of 21% (23% among films), against a bar of 11% and 64% for predicting no change", "least_change_taken_as_resolved": "26%"}, "refractive index": {"bar": "missed, with an error in a change of 4.1% among films, against a bar of 3.5% and 19% for predicting no change", "least_change_taken_as_resolved": "7%"}, "dielectric constant κ": {"bar": "missed, with an error in a change of 37% (45% among films), against a bar of 15% and 90% for predicting no change", "least_change_taken_as_resolved": "57%"}, "mean bond length": {"bar": "missed, with an error in a change of 2.7% among films, against a bar of 2% and 22% for predicting no change", "least_change_taken_as_resolved": "4%"}, "mean coordination number": {"bar": "missed, with an error in a change of 13% (15% among films), against a bar of 10% and 69% for predicting no change", "least_change_taken_as_resolved": "17%"}}}, "atoms_in_the_cell": {"Al": 11, "In": 15, "O": 62, "Sn": 9, "Zn": 5}, "density_g_per_cm3": 5.824, "youngs_modulus_gpa": 117.705, "mean_coordination": 5.175, "mean_bond_length_angstrom": 2.031, "formation_energy_ev_per_atom": -2.132, "static_dielectric_constant": 15.155, "refractive_index": 2.015, "bulk_modulus_gpa": 111.028, "shear_modulus_gpa": 44.474, "electronic_dielectric_constant": 3.903, "hse06_gap_between_levels_at_gamma_ev": 2.682, "failures": [], "structure_from_the_learned_potential": {"cubic_cell_side_angstrom": 10.796, "positions_angstrom": {"Al": [[9.584, 7.778, 7.315], [5.477, 6.711, 3.641], [10.791, 0.875, 7.929], [5.934, 4.299, 7.612], [1.883, 5.786, 10.455], [7.392, 7.867, 1.551], [6.102, 3.547, 4.015], [10.355, 7.672, 1.947], [2.345, 6.373, 2.623], [7.06, 6.998, 7.702], [7.433, 2.055, 1.574]], "In": [[8.878, 2.194, 5.208], [2.806, 3.255, 1.469], [6.936, 9.629, 5.399], [5.31, 1.703, 6.24], [8.403, 5.11, 2.199], [2.163, 9.545, 2.996], [1.031, 8.768, 9.624], [8.808, 9.042, 10.053], [3.388, 4.422, 5.01], [4.095, 8.548, 0.739], [7.819, 1.354, 8.634], [2.628, 0.666, 10.386], [5.464, 5.656, 0.245], [10.523, 4.168, 7.38], [1.42, 7.004, 6.213]], "O": [[5.293, 5.087, 4.261], [6.988, 6.661, 2.762], [10.467, 8.186, 5.8], [8.539, 0.033, 4.783], [2.359, 4.927, 8.957], [5.4, 0.099, 4.84], [7.3, 3.425, 2.717], [9.791, 0.903, 9.536], [3.545, 6.419, 6.346], [0.33, 6.576, 10.299], [0.81, 2.484, 8.175], [9.104, 1.494, 1.404], [4.72, 3.864, 0.857], [4.182, 9.59, 2.541], [10.351, 2.534, 3.752], [4.015, 9.618, 7.08], [4.031, 6.849, 2.587], [6.492, 0.155, 7.165], [7.225, 10.172, 9.416], [1.318, 7.748, 2.307], [9.451, 8.694, 3.107], [3.59, 2.266, 9.456], [0.422, 0.208, 6.136], [2.709, 0.456, 4.295], [7.753, 9.533, 1.156], [10.109, 9.082, 8.42], [8.911, 7.049, 0.987], [6.967, 1.898, 10.65], [10.433, 9.08, 0.568], [7.454, 5.023, 0.226], [9.918, 4.257, 0.886], [3.413, 6.82, 10.426], [1.26, 2.201, 0.362], [7.903, 8.239, 6.753], [2.27, 9.541, 0.363], [1.692, 4.135, 6.29], [2.265, 8.815, 5.181], [6.916, 2.835, 5.397], [0.378, 10.649, 3.138], [8.407, 7.061, 8.952], [4.412, 3.795, 6.787], [4.673, 10.255, 10.187], [2.042, 5.213, 1.314], [9.28, 1.658, 7.166], [10.576, 6.275, 7.389], [9.657, 4.256, 5.521], [1.544, 10.723, 8.513], [5.155, 5.186, 8.972], [2.026, 3.435, 3.489], [5.729, 7.999, 4.796], [5.526, 7.745, 8.265], [4.613, 2.61, 4.042], [9.482, 3.902, 9.171], [10.15, 5.884, 3.028], [6.282, 0.892, 2.184], [7.004, 5.46, 6.998], [6.269, 2.685, 8.202], [5.977, 7.666, 0.479], [3.265, 1.522, 6.744], [1.829, 5.885, 4.274], [3.382, 1.271, 1.599], [2.165, 7.773, 8.155]], "Sn": [[5.482, 9.758, 8.432], [2.684, 3.14, 7.879], [3.728, 6.513, 8.367], [2.383, 10.573, 6.383], [0.273, 4.428, 4.094], [10.199, 9.759, 4.69], [10.159, 2.501, 10.739], [4.532, 0.735, 3.173], [9.249, 5.628, 10.201]], "Zn": [[4.101, 8.231, 5.675], [9.553, 10.42, 1.823], [1.228, 1.586, 3.743], [6.35, 10.742, 0.44], [5.331, 2.78, 10.092]]}}, "structure_relaxed_by_dft": {"cubic_cell_side_angstrom": 10.79, "positions_angstrom": {"Al": [[9.575, 7.769, 7.324], [5.475, 6.705, 3.636], [0.004, 0.87, 7.931], [5.917, 4.297, 7.615], [1.875, 5.78, 10.448], [7.379, 7.86, 1.532], [6.095, 3.544, 4.013], [10.347, 7.661, 1.955], [2.342, 6.368, 2.622], [7.054, 6.989, 7.699], [7.43, 2.062, 1.569]], "In": [[8.873, 2.195, 5.197], [2.808, 3.243, 1.462], [6.948, 9.616, 5.388], [5.312, 1.693, 6.239], [8.396, 5.11, 2.202], [2.155, 9.561, 2.936], [1.033, 8.771, 9.634], [8.804, 9.045, 10.055], [3.383, 4.41, 5.007], [4.101, 8.554, 0.73], [7.822, 1.361, 8.63], [2.629, 0.664, 10.379], [5.452, 5.649, 0.254], [10.505, 4.151, 7.366], [1.412, 7.008, 6.208]], "O": [[5.284, 5.083, 4.255], [6.979, 6.662, 2.747], [10.456, 8.19, 5.813], [8.547, 0.039, 4.79], [2.359, 4.924, 8.954], [5.424, 0.1, 4.832], [7.299, 3.422, 2.722], [9.786, 0.892, 9.531], [3.532, 6.407, 6.341], [0.321, 6.567, 10.293], [0.811, 2.482, 8.19], [9.098, 1.494, 1.405], [4.726, 3.859, 0.879], [4.197, 9.575, 2.545], [10.349, 2.534, 3.741], [4.023, 9.605, 7.065], [4.032, 6.838, 2.578], [6.511, 0.153, 7.157], [7.218, 10.163, 9.417], [1.317, 7.741, 2.301], [9.458, 8.689, 3.123], [3.582, 2.282, 9.475], [0.427, 0.211, 6.144], [2.717, 0.449, 4.3], [7.737, 9.531, 1.174], [10.103, 9.078, 8.419], [8.901, 7.056, 0.976], [6.98, 1.906, 10.638], [10.431, 9.079, 0.576], [7.446, 5.019, 0.226], [9.916, 4.256, 0.886], [3.395, 6.83, 10.418], [1.257, 2.196, 0.362], [7.894, 8.233, 6.752], [2.265, 9.544, 0.4], [1.681, 4.107, 6.279], [2.253, 8.803, 5.167], [6.911, 2.825, 5.39], [0.379, 10.66, 3.142], [8.41, 7.057, 8.937], [4.402, 3.792, 6.788], [4.657, 10.265, 10.165], [2.043, 5.205, 1.312], [9.287, 1.673, 7.163], [10.566, 6.26, 7.38], [9.644, 4.268, 5.502], [1.547, 10.711, 8.52], [5.14, 5.183, 8.976], [2.032, 3.439, 3.474], [5.731, 7.993, 4.789], [5.522, 7.739, 8.26], [4.604, 2.606, 4.044], [9.462, 3.888, 9.162], [10.153, 5.893, 3.009], [6.264, 0.91, 2.17], [6.995, 5.449, 7.001], [6.264, 2.683, 8.196], [5.973, 7.66, 0.455], [3.278, 1.503, 6.773], [1.825, 5.882, 4.272], [3.362, 1.254, 1.612], [2.157, 7.781, 8.15]], "Sn": [[5.486, 9.754, 8.418], [2.683, 3.135, 7.882], [3.72, 6.518, 8.359], [2.391, 10.56, 6.366], [0.271, 4.429, 4.079], [10.21, 9.758, 4.694], [10.152, 2.497, 10.733], [4.532, 0.727, 3.177], [9.24, 5.62, 10.192]], "Zn": [[4.091, 8.221, 5.65], [9.54, 10.417, 1.836], [1.246, 1.596, 3.742], [6.341, 10.736, 0.434], [5.336, 2.787, 10.091]]}}, "run_times": ["r²SCAN response to a field in our DFT code, 4 runs (99 to 102 atoms): 27 to 32 s each on one H100."]}